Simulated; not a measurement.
{"material": "amorphous Ti₀.₉Y₀.₁O₁.₉₅ on GaN", "family": "amorphous insulators on GaN and silicon carbide", "design": {"channel": "GaN", "host": "Ti", "guest": "Y", "share": 0.1, "nitrogen": 0}, "what": "one cell of amorphous Ti₀.₉Y₀.₁O₁.₉₅", "formula": "Ti32Y4O70", "method": "Quenched from the melt with the learned potential PET-MAD, which also gave the vibrations, and relaxed with its cell in r²SCAN (our DFT code). The gap with vibrations is from one snapshot, so its difference from the gap at rest is noisy. A gap is at Γ. It passes over one filled level for every 20 anions, and up to as many empty ones that are spread over fewer than ten atoms. The number of empty levels that are passed over is 1 in r²SCAN, 1 in HSE06, and in dielectric-dependent PBE0 1 at rest and 3 in the snapshot. So those four gaps may not all end on the same level. With 1 empty level passed over in each, and the same filled ones, the gaps would be 3.48, 4.67, 5.20 and 4.64 eV. Our DFT code is version 0.2.0, and VASP is version 6.6.1, in our patched build r10. PET-MAD gives forces in two ways, as the gradient of its energy and by a quicker direct prediction, which needn't agree with it. This cell was quenched with the gradient, and the glasses in the method's own check against measurements with the direct forces. The optical permittivity is from r²SCAN in VASP.", "check_against_measurements": {"summary": "Barriers for holes were compared with 18 photoemission values from three groups, mostly of simple oxides on GaN. A change of insulator within one group's values was 0.63 eV off, against 1.03 eV for predicting no change, but among the metal oxides alone it was hardly better than predicting no change. Barriers for electrons failed the same check (1.6 eV off, no better than no change), and oxynitrides, the interface's own dipole and the other properties are unchecked.", "properties": {"barrier for holes": {"bar": "missed, with an error in a change of 0.63 eV, where 0.5 was allowed and predicting no change gives 1.03", "least_change_taken_as_resolved": "0.65 eV"}}, "failed": {"barrier for electrons": "an error in a change of 1.63 eV, against a bar of 0.50 and 1.60 for predicting no change"}}, "known_limit": "Against 12 measured cases on GaN and SiC, ten of this method's conduction edges were within about 0.8 eV, as often high as low. MgO's was about 3 eV too low, and that of an oxide of Al and Ti 1.5 eV too high. So a change in the barrier for electrons between insulators was no better than predicting none.", "caveats": ["By our own rule, a cell is partly crystallised if its cations' strongest Bragg peak is over half a perfect crystal's. Glassy ones have 0.15 to 0.4 of it, and some lie between.", "The hybrid's gaps of these glasses can miss those of real films by about 2 eV either way. Silica's is 9.9 eV against a measured 8.9 (Afanas'ev and Stesmans, 2000), and MgO's barriers on GaN are 2.3 eV for holes and 0.1 for electrons, against a measured 1.2 and 2.8 (Supardan and colleagues, 2019)."], "quench_ps": 13.8, "partly_crystallised": false, "density_g_cm3": 3.426, "optical_permittivity_zz": 4.422, "gap_ev": {"r2scan": 3.476, "hse06": 4.666, "dielectric_dependent_pbe0": 5.204, "dielectric_dependent_pbe0_with_vibrations": 4.759}, "cations": {"Ti": {"anions_around": 5.0, "median_bond_angstrom": 1.914}, "Y": {"anions_around": 7.75, "median_bond_angstrom": 2.339}}, "largest_force_left_ev_angstrom": 0.028, "structure_from_learned_potential": {"lattice_angstrom": [[11.349, 0.0, 0.0], [0.0, 11.349, 0.0], [0.0, 0.0, 11.349]], "sites_fractional": [["O", 0.0062, 0.3372, 0.2033], ["Ti", 0.9305, 0.4804, 0.6022], ["Ti", 0.7575, 0.4168, 0.4295], ["Y", 0.6607, 0.8581, 0.8907], ["Ti", 0.7017, 0.1478, 0.9906], ["Ti", 0.5307, 0.7291, 0.1874], ["O", 0.4877, 0.1749, 0.3435], ["O", 0.3856, 0.34, 0.1666], ["O", 0.9477, 0.8475, 0.3578], ["O", 0.4672, 0.4485, 0.9552], ["O", 0.9751, 0.0956, 0.2165], ["O", 0.3688, 0.8998, 0.5483], ["O", 0.1493, 0.5206, 0.8249], ["Ti", 0.1353, 0.5664, 0.0138], ["O", 0.0048, 0.983, 0.9011], ["Ti", 0.8047, 0.1706, 0.5353], ["Ti", 0.5656, 0.0753, 0.7296], ["Ti", 0.1868, 0.6299, 0.4625], ["Ti", 0.503, 0.2379, 0.488], ["Ti", 0.464, 0.4443, 0.7976], ["O", 0.9781, 0.552, 0.9854], ["O", 0.9594, 0.8937, 0.1135], ["O", 0.6159, 0.4246, 0.7458], ["O", 0.6754, 0.7125, 0.7467], ["O", 0.3441, 0.3439, 0.7578], ["Ti", 0.6309, 0.6734, 0.4119], ["Ti", 0.9491, 0.0488, 0.0566], ["O", 0.6312, 0.8097, 0.0899], ["O", 0.5618, 0.9216, 0.7023], ["Y", 0.7279, 0.8725, 0.601], ["O", 0.9387, 0.3871, 0.7835], ["O", 0.6922, 0.1139, 0.6488], ["O", 0.2549, 0.6658, 0.611], ["O", 0.6427, 0.5256, 0.4882], ["O", 0.103, 0.1295, 0.0235], ["Ti", 0.9659, 0.8839, 0.7592], ["O", 0.2005, 0.2529, 0.3513], ["Ti", 0.2264, 0.3324, 0.476], ["Ti", 0.843, 0.6171, 0.0321], ["O", 0.7767, 0.9479, 0.2529], ["O", 0.4453, 0.5915, 0.164], ["O", 0.8549, 0.1811, 0.3744], ["O", 0.0595, 0.6761, 0.3676], ["Ti", 0.3025, 0.1909, 0.718], ["Ti", 0.7701, 0.411, 0.8285], ["O", 0.5898, 0.1831, 0.099], ["O", 0.2073, 0.4822, 0.4206], ["O", 0.8676, 0.7023, 0.1758], ["O", 0.7824, 0.9921, 0.0135], ["Ti", 0.1565, 0.0472, 0.8923], ["O", 0.1546, 0.8901, 0.2224], ["O", 0.645, 0.6346, 0.2564], ["O", 0.6572, 0.2843, 0.4873], ["O", 0.3902, 0.3454, 0.4946], ["O", 0.4646, 0.8016, 0.8875], ["O", 0.0448, 0.0296, 0.4464], ["O", 0.3269, 0.1147, 0.1341], ["Ti", 0.038, 0.7801, 0.2238], ["O", 0.7989, 0.0102, 0.4831], ["Ti", 0.902, 0.0104, 0.3506], ["Ti", 0.8822, 0.2554, 0.2234], ["O", 0.214, 0.1822, 0.5794], ["O", 0.7761, 0.3782, 0.2802], ["O", 0.7983, 0.5266, 0.6874], ["Ti", 0.1439, 0.6593, 0.7351], ["O", 0.3563, 0.972, 0.3047], ["O", 0.8106, 0.9155, 0.7701], ["O", 0.0969, 0.3872, 0.6135], ["O", 0.4669, 0.5859, 0.7267], ["O", 0.73, 0.2639, 0.8798], ["O", 0.7493, 0.5006, 0.9535], ["Ti", 0.7944, 0.8521, 0.1319], ["Ti", 0.3732, 0.4864, 0.0774], ["Ti", 0.0947, 0.3681, 0.7698], ["O", 0.7659, 0.7456, 0.4534], ["O", 0.8608, 0.3434, 0.5376], ["O", 0.8461, 0.1934, 0.0696], ["O", 0.2902, 0.7209, 0.3826], ["O", 0.9376, 0.1521, 0.6247], ["O", 0.204, 0.4337, 0.0705], ["O", 0.6005, 0.0608, 0.8867], ["O", 0.2503, 0.7608, 0.811], ["O", 0.3167, 0.0676, 0.8103], ["O", 0.8109, 0.7502, 0.9626], ["Ti", 0.4556, 0.1986, 0.1874], ["Ti", 0.0763, 0.084, 0.585], ["Ti", 0.3786, 0.8521, 0.4042], ["Y", 0.1763, 0.2594, 0.1628], ["O", 0.5234, 0.7927, 0.3413], ["O", 0.0994, 0.9774, 0.7063], ["O", 0.0402, 0.6181, 0.5908], ["O", 0.385, 0.8207, 0.1208], ["O", 0.1486, 0.2166, 0.806], ["O", 0.1133, 0.6727, 0.1286], ["Ti", 0.328, 0.7856, 0.9579], ["Ti", 0.2884, 0.9484, 0.1613], ["O", 0.4572, 0.1626, 0.6345], ["O", 0.0206, 0.7411, 0.8], ["Ti", 0.63, 0.5918, 0.6634], ["O", 0.8754, 0.5453, 0.4628], ["Ti", 0.9321, 0.7225, 0.4708], ["Y", 0.4107, 0.7777, 0.6891], ["O", 0.2381, 0.9314, 0.985], ["O", 0.5587, 0.7175, 0.5589], ["O", 0.9279, 0.8231, 0.5968], ["O", 0.2955, 0.6233, 0.991]]}, "structure_after_r2scan": {"lattice_angstrom": [[11.35, -0.159, 0.21], [-0.159, 11.222, -0.014], [0.21, -0.014, 11.449]], "sites_fractional": [["O", 0.0059, 0.3422, 0.2087], ["Ti", 0.931, 0.4793, 0.6024], ["Ti", 0.7567, 0.4158, 0.4319], ["Y", 0.6642, 0.8575, 0.8902], ["Ti", 0.7024, 0.1497, 0.9939], ["Ti", 0.5279, 0.7267, 0.1917], ["O", 0.485, 0.1783, 0.346], ["O", 0.3803, 0.3406, 0.1757], ["O", 0.9403, 0.8438, 0.3501], ["O", 0.4683, 0.4462, 0.9628], ["O", 0.9717, 0.1009, 0.2116], ["O", 0.3785, 0.9076, 0.5525], ["O", 0.1518, 0.5155, 0.8227], ["Ti", 0.1362, 0.5611, 0.0126], ["O", 0.0164, 0.985, 0.8922], ["Ti", 0.8102, 0.1704, 0.5375], ["Ti", 0.5721, 0.08, 0.7363], ["Ti", 0.1861, 0.6349, 0.464], ["Ti", 0.5014, 0.2371, 0.4917], ["Ti", 0.461, 0.4452, 0.8064], ["O", 0.9795, 0.5463, 0.9817], ["O", 0.9612, 0.896, 0.1103], ["O", 0.6113, 0.4241, 0.7495], ["O", 0.6746, 0.7115, 0.7441], ["O", 0.3472, 0.3397, 0.7627], ["Ti", 0.6254, 0.6715, 0.412], ["Ti", 0.9478, 0.0505, 0.0544], ["O", 0.6328, 0.8024, 0.0884], ["O", 0.5675, 0.9257, 0.7039], ["Y", 0.7278, 0.8648, 0.6005], ["O", 0.9342, 0.3894, 0.7755], ["O", 0.7015, 0.1287, 0.6603], ["O", 0.2548, 0.6739, 0.6106], ["O", 0.6416, 0.5244, 0.4917], ["O", 0.1064, 0.1333, 0.0293], ["Ti", 0.9667, 0.8815, 0.7508], ["O", 0.1954, 0.2551, 0.3616], ["Ti", 0.2298, 0.3375, 0.4821], ["Ti", 0.8461, 0.6189, 0.0237], ["O", 0.7739, 0.948, 0.2491], ["O", 0.4306, 0.5934, 0.173], ["O", 0.8506, 0.18, 0.3714], ["O", 0.0629, 0.6786, 0.3649], ["Ti", 0.3029, 0.1878, 0.7164], ["Ti", 0.7666, 0.4141, 0.8254], ["O", 0.5897, 0.187, 0.1029], ["O", 0.2191, 0.4884, 0.4228], ["O", 0.861, 0.6994, 0.1692], ["O", 0.7849, 0.9923, 0.0122], ["Ti", 0.1646, 0.049, 0.906], ["O", 0.1526, 0.8918, 0.2249], ["O", 0.6333, 0.6276, 0.2584], ["O", 0.656, 0.2826, 0.4893], ["O", 0.3941, 0.3483, 0.5017], ["O", 0.4651, 0.8044, 0.8865], ["O", 0.0432, 0.0314, 0.428], ["O", 0.3262, 0.1155, 0.1366], ["Ti", 0.0367, 0.7798, 0.222], ["O", 0.7964, 0.0084, 0.4848], ["Ti", 0.8969, 0.0111, 0.3465], ["Ti", 0.879, 0.2585, 0.2233], ["O", 0.2212, 0.1785, 0.5789], ["O", 0.7739, 0.3801, 0.2827], ["O", 0.7951, 0.5244, 0.6845], ["Ti", 0.146, 0.6587, 0.7361], ["O", 0.3568, 0.9762, 0.3066], ["O", 0.8128, 0.919, 0.7646], ["O", 0.1023, 0.3827, 0.6119], ["O", 0.4641, 0.5859, 0.7304], ["O", 0.7281, 0.2664, 0.8833], ["O", 0.7465, 0.5067, 0.9485], ["Ti", 0.7939, 0.8496, 0.1291], ["Ti", 0.3688, 0.4844, 0.0826], ["Ti", 0.0911, 0.364, 0.767], ["O", 0.7622, 0.7418, 0.4464], ["O", 0.8635, 0.3423, 0.5338], ["O", 0.8477, 0.1976, 0.0682], ["O", 0.2907, 0.7319, 0.3849], ["O", 0.9455, 0.1515, 0.6162], ["O", 0.2012, 0.4296, 0.0748], ["O", 0.6032, 0.0582, 0.8923], ["O", 0.249, 0.7579, 0.8177], ["O", 0.3117, 0.0643, 0.8115], ["O", 0.8183, 0.7549, 0.9573], ["Ti", 0.4534, 0.2011, 0.1927], ["Ti", 0.0795, 0.0803, 0.5667], ["Ti", 0.3852, 0.8606, 0.4081], ["Y", 0.1734, 0.2569, 0.1748], ["O", 0.5272, 0.7976, 0.342], ["O", 0.0919, 0.9613, 0.6719], ["O", 0.0434, 0.612, 0.5873], ["O", 0.3869, 0.8205, 0.1208], ["O", 0.1464, 0.2156, 0.8046], ["O", 0.1109, 0.6731, 0.1221], ["Ti", 0.329, 0.7843, 0.9617], ["Ti", 0.292, 0.9471, 0.1655], ["O", 0.4625, 0.1607, 0.6409], ["O", 0.0178, 0.7377, 0.7926], ["Ti", 0.6258, 0.5891, 0.6628], ["O", 0.8757, 0.5454, 0.4635], ["Ti", 0.9289, 0.7178, 0.4641], ["Y", 0.4119, 0.7815, 0.6912], ["O", 0.2413, 0.9298, 0.9935], ["O", 0.5567, 0.7176, 0.5608], ["O", 0.9208, 0.8107, 0.5932], ["O", 0.2987, 0.6179, 0.9897]]}, "run_times": ["r²SCAN and HSE06 on the channel's crystal in our DFT code (4 atoms): 11 s on 16 vCPUs (Intel Xeon).", "melt and quench of the insulator on the channel with PET-MAD, 10 runs (286 atoms): 1,001 to 1,907 s each on 16 vCPUs (AMD EPYC).", "r²SCAN relaxation of the stack in our DFT code, 10 runs (376 atoms): 337 to 769 s each on 16 vCPUs (AMD EPYC, Intel Xeon).", "melt, quench and vibrations of the glass with PET-MAD, on its energy's gradient, 6 runs (106 atoms): 2,043 to 2,252 s each on 4 vCPUs (Intel Xeon).", "r²SCAN relaxation of the glass in our DFT code, 6 runs (106 atoms): 168 to 491 s each on 16 vCPUs (AMD EPYC, Intel Xeon).", "levels of the glass in our DFT code, once with HSE06 and twice with dielectric-dependent PBE0, 6 runs (106 atoms): 276 to 435 s each on 16 vCPUs (AMD EPYC)."]}